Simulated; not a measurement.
{"formula": "Cs2Ag2MnCl6", "space_group": "C2/m", "property": "magnetic ground state among collinear orders", "method": {"name": "r²SCAN+U+rVV10 (U = 1.7 eV on Mn)", "program": "dft", "known_error": "On oxides and halides with a U in our tests, it told rightly whether a magnet has a net moment or is an antiferromagnet in 158 of 184, missed measured ordered moments by 0.3 μB on average, and gave an order to 10 of 11 that really have none. Its competing phases and elements may have used any of our builds. Put on one zero, their energies agreed within 0.13 meV per atom in nine of ten, but about one magnetic run in fifty ended in another state."}, "notes": ["The moments are spins alone, and a site's is that within a sphere whose radius is about 0.4 of its atom's shortest bond.", "In our tests on five chlorides and bromides, the gap in r²SCAN with a U was up to 1.5 eV too narrow."], "caution": "Some of these results are doubtful; see the notes after them.", "structure": {"cell": {"a": 13.824, "b": 7.253, "c": 7.233, "beta": 120.36}, "sites": [["Cs", "4i", 0.2415, 0, 0.7042], ["Ag", "4i", 0.4141, 0, 0.2847], ["Mn", "2a", 0, 0, 0], ["Cl", "4i", 0.2146, 0, 0.167], ["Cl", "8j", 0.0318, 0.2404, 0.2762]], "relaxed_in": "r²SCAN+U+rVV10 (U = 1.7 eV on Mn)", "starting_structure": "a calculated one from the Alexandria database"}, "values": {"magnetic_order": "antiferromagnetic", "kind_of_order_is_decided_in_this_method": true, "net_moment_μB_per_formula_unit": 0.0, "site_moments_μB": {"Mn": [4.47, -4.47]}, "list_of_orders": [{"order": "the ground state's order (spins opposed in all of the Mn–Mn pairs at 7.23 Å, all at 7.25 Å and half at 7.81 Å)", "energy_meV_per_magnetic_atom": -4.2}, {"order": "spins opposed in none of the Mn–Mn pairs at 7.23 Å, all at 7.25 Å and half at 7.81 Å", "energy_meV_per_magnetic_atom": -2.8}, {"order": "spins opposed in all of the Mn–Mn pairs at 7.23 Å, none at 7.25 Å and none at 7.81 Å", "energy_meV_per_magnetic_atom": -2.7}, {"order": "spins opposed in all of the Mn–Mn pairs at 7.23 Å, none at 7.25 Å and all at 7.81 Å", "energy_meV_per_magnetic_atom": -2.2}, {"order": "parallel spins", "energy_meV_per_magnetic_atom": 0}]}, "ground_state": {"method": "r²SCAN+U+rVV10", "program": "dft", "energy_above_hull_meV_per_atom": 57}, "notes_on_the_results": {"notes": ["By their coarse meshes of k-points, the list's energies can be several meV off.", "Spins are opposed in all of the Mn–Mn pairs at 7.23 Å and in all at 7.25 Å. The spins form alternating (1 1 −1) layers, 5.1 Å apart. With its spins parallel, the net moment is 5.00 μB per formula unit, which counts the spin outside the spheres too.", "This is the lowest state found from six collinear starts. The list's distances and energies, per Mn, are from rougher runs with fewer k-points, on the structure relaxed from parallel spins. With the full k-points, and relaxed only where that promised a gain, this state lies 4.1 meV per Mn below parallel spins. Relaxing this order promised next to no gain, so its structure is the one to which the parallel start relaxed. The list leaves out further states, from −1.6 up."]}}